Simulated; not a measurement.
{"material": "amorphous As₄₅Ge₂₅Se₃₀", "family": "selector and phase-change alloys", "design": {"base": "As", "second": "Se", "second_percent": 30, "third": "Ge", "third_percent": 25, "fourth": null, "fourth_percent": 0}, "nominal_atomic_percent": {"As": 45.0, "Ge": 25.0, "Se": 30.0}, "method": "One cell of this glass, which learned potentials quenched from the melt and DFT then relaxed. One cell's values scatter about the glass's. The melts were cooled under a load, which was chosen to bring six trial glasses near their measured densities. So fast a quench leaves more disorder than a real glass has, and the composition may really crystallise or unmix. VASP then calculated the cells in r²SCAN+rVV10 at one k-point, without spin. A cell counts as relaxed if no force is over 0.15 eV/Å. A learned potential proposes how the ions follow a strain or a field, and directions in which it slides are pinned. That can leave one cell's modulus a fifth too high. The moduli are Voigt's averages, an upper bound. Neighbours are counted within 0.4 Å of the sum of their covalent radii but not across four-membered rings, and their means are over the atoms. The mean bond length averages each kind of bond's median. The formation energy is from the elements' crystals and molecules, whose runs had their own cutoff and k-meshes, with no correction. The electrons' responses are plain r²SCAN's. The spectrum is of independent electrons on a finer mesh, with the empty bands raised by HSE06's shift. Tauc's line is fitted where α is 100,000 to 400,000 per cm. The index is at 1550 nm, from that spectrum alone. The index leaves out the defects' absorption, below the Tauc gap or under 0.25 eV in r²SCAN. A nearly gapless cell's index can be a fifth from the others'.", "check_against_measurements": {"summary": "Against measurements on chalcogenide films and glasses, this method's mean error, and its root-mean-square error in a change, were: density 3% low and 4% (32 cases, and 1 with no value); Young's modulus 14% low and 20% (32 cases); index 7% high and 11% (18 cases); dielectric constant κ 4% high and 24% (8 cases, and 2 with no value); Tauc gap 22% low and 29% (27 cases). Over amorphous materials of all sorts, they were 1% high and 2% for 50 bond lengths, and 1% high and 13% for 53 coordination numbers. Between like materials the Tauc gap did no better than predicting no change. There were too few cases to judge dielectric constant κ. No formation energy or thermal conductivity was compared.", "properties": {"density": {"bar": "met", "least_change_taken_as_resolved": "10%"}, "Young's modulus": {"bar": "missed, with an error in a change of 20%, against a bar of 13% and 44% for predicting no change", "least_change_taken_as_resolved": "22%"}, "refractive index": {"bar": "missed, with an error in a change of 11%, against a bar of 3.5% and 22% for predicting no change", "least_change_taken_as_resolved": "13%"}, "mean bond length": {"bar": "missed, with an error in a change of 2.7% among films, against a bar of 2% and 22% for predicting no change", "least_change_taken_as_resolved": "4%"}, "mean coordination number": {"bar": "missed, with an error in a change of 13% (15% among films), against a bar of 10% and 69% for predicting no change", "least_change_taken_as_resolved": "17%"}}, "failed": {"Tauc gap, between like materials": "an error in a change of 29%, against a bar of 9% and 24% for predicting no change"}}, "doubts": ["Its gap in r²SCAN is under 0.25 eV on the spectrum's finer mesh, and defect levels often inflate such a cell's ε∞, which here is 11.2."], "atoms_in_the_cell": {"As": 46, "Ge": 25, "Se": 30}, "density_g_per_cm3": 4.73, "youngs_modulus_gpa": 29.818, "mean_coordination": 2.931, "mean_bond_length_angstrom": 2.456, "formation_energy_ev_per_atom": -0.02, "refractive_index": 3.558, "tauc_gap_ev": 0.977, "bulk_modulus_gpa": 21.939, "shear_modulus_gpa": 11.707, "electronic_dielectric_constant": 11.244, "hse06_gap_between_levels_at_gamma_ev": 0.779, "failures": [], "structure_from_the_learned_potential": {"cubic_cell_side_angstrom": 13.888, "positions_angstrom": {"As": [[3.356, 8.182, 0.389], [9.758, 3.245, 8.001], [12.268, 5.016, 0.063], [5.448, 12.022, 4.771], [11.238, 3.61, 10.982], [3.076, 12.12, 5.541], [11.832, 10.099, 2.819], [12.082, 10.964, 7.805], [5.996, 2.038, 10.73], [0.433, 6.451, 3.244], [6.674, 7.84, 4.27], [13.429, 4.183, 11.955], [12.812, 12.854, 9.175], [7.145, 1.202, 0.37], [0.922, 7.598, 12.691], [1.566, 8.215, 8.342], [8.431, 12.978, 0.102], [8.565, 11.738, 3.512], [10.577, 5.528, 7.706], [8.828, 0.21, 10.479], [3.362, 13.034, 10.522], [2.18, 9.535, 10.353], [9.772, 5.511, 11.734], [13.443, 13.036, 0.224], [13.714, 1.555, 13.473], [11.512, 12.294, 5.802], [1.729, 10.133, 2.795], [2.631, 9.736, 5.064], [13.557, 6.891, 9.111], [0.112, 9.66, 11.662], [10.745, 0.517, 8.951], [1.881, 11.584, 9.095], [10.269, 10.457, 4.765], [7.371, 3.336, 7.182], [3.797, 2.196, 13.401], [7.788, 4.189, 4.872], [5.064, 13.404, 8.717], [13.706, 11.211, 3.954], [3.643, 2.998, 11.043], [5.445, 0.497, 12.622], [10.221, 13.568, 12.406], [10.094, 12.835, 1.894], [0.958, 5.908, 10.909], [13.44, 4.071, 3.559], [12.79, 7.375, 0.12], [12.295, 8.715, 10.184]], "Ge": [[11.204, 7.627, 12.094], [12.27, 7.936, 3.925], [10.333, 1.239, 2.699], [5.349, 12.168, 2.294], [8.896, 6.05, 9.422], [9.333, 2.265, 4.742], [11.283, 1.956, 12.972], [1.86, 1.482, 7.941], [2.556, 6.333, 1.832], [5.274, 4.235, 13.56], [2.877, 12.212, 1.951], [0.041, 3.551, 1.197], [13.757, 13.292, 2.631], [5.154, 9.612, 5.159], [3.909, 11.458, 7.707], [9.644, 13.207, 7.092], [8.553, 11.642, 10.097], [10.796, 11.051, 11.165], [6.396, 10.386, 0.717], [0.27, 9.819, 6.792], [1.579, 4.004, 5.042], [4.937, 6.689, 12.955], [4.362, 5.218, 3.228], [6.781, 8.549, 11.117], [9.341, 5.976, 5.599]], "Se": [[8.076, 0.482, 5.702], [2.007, 0.319, 2.94], [8.109, 11.52, 7.744], [4.103, 1.156, 7.243], [5.936, 0.653, 2.349], [10.068, 2.836, 0.987], [1.805, 12.297, 13.646], [7.042, 3.799, 11.997], [2.057, 1.239, 10.407], [3.561, 3.131, 4.086], [6.241, 4.57, 1.838], [5.16, 9.458, 7.596], [8.315, 9.778, 2.199], [1.287, 3.724, 7.43], [10.024, 9.568, 12.93], [11.181, 2.563, 6.192], [8.127, 7.912, 6.182], [4.834, 7.251, 10.622], [6.438, 10.929, 11.107], [12.452, 8.095, 6.25], [6.792, 5.136, 8.627], [1.654, 6.388, 5.276], [12.56, 1.198, 3.624], [7.168, 7.586, 13.268], [5.171, 6.181, 5.237], [8.524, 8.386, 9.531], [0.082, 0.086, 7.257], [4.91, 8.864, 2.074], [2.052, 4.586, 0.304], [10.524, 6.368, 3.512]]}}, "structure_relaxed_by_dft": {"cubic_cell_side_angstrom": 13.888, "positions_angstrom": {"As": [[3.345, 8.191, 0.352], [9.728, 3.303, 8.026], [12.275, 4.934, 0.079], [5.409, 12.107, 4.795], [11.228, 3.692, 10.948], [3.021, 12.02, 5.534], [11.916, 10.134, 2.833], [11.964, 10.927, 7.881], [5.901, 1.94, 10.733], [0.512, 6.455, 3.314], [6.755, 7.92, 4.157], [13.453, 4.182, 11.94], [12.69, 12.808, 9.282], [7.182, 1.217, 0.347], [0.792, 7.645, 12.824], [1.547, 8.215, 8.405], [8.443, 12.97, 0.104], [8.579, 11.725, 3.549], [10.588, 5.555, 7.7], [8.793, 0.283, 10.483], [3.387, 12.942, 10.542], [2.18, 9.464, 10.456], [9.666, 5.538, 11.724], [13.456, 13.053, 0.236], [13.695, 1.543, 13.46], [11.528, 12.314, 5.847], [1.794, 10.146, 2.74], [2.69, 9.598, 4.988], [13.591, 6.808, 9.159], [0.05, 9.679, 11.684], [10.723, 0.533, 8.938], [1.894, 11.498, 9.149], [10.319, 10.453, 4.775], [7.389, 3.377, 7.114], [3.82, 2.175, 13.479], [7.832, 4.246, 4.831], [5.091, 13.322, 8.706], [13.809, 11.233, 3.994], [3.592, 2.923, 11.09], [5.427, 0.44, 12.679], [10.199, 13.54, 12.379], [10.096, 12.821, 1.921], [0.988, 5.961, 11.03], [13.502, 4.075, 3.617], [12.618, 7.311, 0.166], [12.317, 8.639, 10.175]], "Ge": [[11.122, 7.617, 12.076], [12.328, 7.974, 3.944], [10.355, 1.229, 2.724], [5.385, 12.223, 2.307], [8.879, 6.125, 9.378], [9.381, 2.316, 4.729], [11.25, 1.942, 12.941], [1.843, 1.367, 7.988], [2.58, 6.337, 1.827], [5.256, 4.247, 13.529], [2.924, 12.232, 1.907], [0.061, 3.516, 1.258], [13.809, 13.305, 2.648], [5.183, 9.662, 5.062], [3.899, 11.375, 7.705], [9.611, 13.238, 7.05], [8.477, 11.717, 10.081], [10.748, 11.062, 11.074], [6.423, 10.445, 0.714], [0.274, 9.946, 6.864], [1.64, 3.982, 5.095], [4.913, 6.675, 12.905], [4.384, 5.261, 3.213], [6.741, 8.582, 11.062], [9.397, 6.021, 5.557]], "Se": [[8.051, 0.556, 5.683], [2.077, 0.343, 2.912], [8.06, 11.567, 7.724], [4.097, 1.11, 7.288], [5.966, 0.713, 2.346], [10.041, 2.8, 0.97], [1.847, 12.369, 13.607], [6.973, 3.754, 11.914], [2.026, 1.103, 10.465], [3.635, 3.153, 4.112], [6.241, 4.636, 1.807], [5.171, 9.388, 7.509], [8.339, 9.779, 2.19], [1.264, 3.619, 7.449], [9.913, 9.585, 12.834], [11.205, 2.588, 6.243], [8.188, 7.983, 6.101], [4.858, 7.2, 10.552], [6.34, 10.965, 11.031], [12.549, 8.072, 6.259], [6.803, 5.169, 8.583], [1.675, 6.354, 5.396], [12.579, 1.172, 3.686], [7.132, 7.613, 13.23], [5.192, 6.291, 5.171], [8.447, 8.458, 9.441], [0.081, 13.823, 7.332], [4.922, 8.87, 2.029], [2.034, 4.584, 0.305], [10.628, 6.366, 3.477]]}}, "run_times": ["melt and quench on a learned NEP in LAMMPS, and an anneal on PET-MAD-S 1.6, 6 runs (97 to 101 atoms): 1,034 to 1,129 s each on 4 vCPUs (AMD EPYC).", "r²SCAN+rVV10 relaxation in VASP, 6 runs (97 to 101 atoms): 365 to 800 s each on 16 vCPUs (AMD EPYC).", "r²SCAN response to a field in VASP, 2 runs (97 to 101 atoms): 2,022 to 14,289 s each on 16 vCPUs (AMD EPYC).", "r²SCAN+rVV10 elastic constants in VASP, 6 runs (97 to 101 atoms): 551 to 965 s each on 16 vCPUs (AMD EPYC, Intel Xeon).", "HSE06 levels in VASP, 4 runs (97 to 101 atoms): 110 to 212 s each on 16 vCPUs (AMD EPYC, Intel Xeon).", "r²SCAN optical spectrum in VASP, 4 runs (97 to 101 atoms): 431 to 613 s each on 16 vCPUs (AMD EPYC).", "r²SCAN response to a field in VASP, with no result, 2 runs: 74 to 99 s each on 16 vCPUs (AMD EPYC).", "r²SCAN+rVV10 force constants in VASP (101 atoms): 624 s on 16 vCPUs (AMD EPYC)."]}